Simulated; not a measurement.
{"formula": "Na2MgPuS4", "space_group": "P2/m", "property": "relaxed structure and formation energy", "method": {"name": "r²SCAN", "program": "dft", "known_error": "On compounds of Pa to Cm in our tests, with or without rVV10, it missed over 50 measured formation enthalpies by 0.07 to 0.08 eV per atom and 147 volumes by 2.2% on average."}, "notes": ["A learned potential took the relaxation's first steps, and DFT finished it. No distortion of lower symmetry was looked for, except any that an order of spins or orbitals brings, so the crystal may be unstable against one.", "The values with spin–orbit coupling rest on a further run, with no atom moved and the spins started along c. All the others leave it out. With Pa to Cm we haven't tested the coupling's effect on the formation energy against measurement, and it can differ much between functionals and between programs.", "The hull is built from a list of measured and predicted phases of these elements, in the same method. Most of those were relaxed by a learned potential and then loosely by DFT, which in a few left the potential's cell as it was.", "In our tests the cohesive energies of Th to Cm missed by up to 1 eV per atom.", "The density takes Pu's mass number as 244.", "A label such as Na1 counts that element's sites, in the structure's order.", "Our list of phases has no other structure of this formula, so none was compared.", "A partly filled 5f shell has several states in r²SCAN, and a calculation can end in one that is up to 0.1 eV per atom above the lowest, with another gap and another ranking of the magnetic orders.", "The moments on plutonium are the spins alone, without the orbital moment, which opposes the spin and is usually as large or larger. The real moments on plutonium, and their order, may be quite different, or they may vanish. With five 5f electrons plutonium's real moment is about 1 μB at most, and with six it is zero, so a larger spin here doesn't mean a larger real moment.", "Plutonium has no stable isotope, so this crystal is radioactive.", "With spin–orbit coupling a gap in r²SCAN is usually too narrow, so it needn't be nearer the real one than the gap without.", "r²SCAN can choose the wrong magnetic order, or give one to a crystal that really has none."], "values": {"formation_energy_eV_per_atom": -1.67, "energy_above_hull_meV_per_atom": 20, "cohesive_energy_eV_per_atom": 4.04, "band_gap_eV": 0.93, "gap_is_direct": false, "least_direct_gap_eV": 1.01, "density_g_per_cm3": 4.27, "volume_Å3_per_atom": 21.52, "magnetic_order": "antiferromagnetic", "kind_of_order_is_decided_in_this_method": true, "net_moment_μB_per_formula_unit": 0.0, "formation_energy_with_spin_orbit_eV_per_atom": -1.681, "band_gap_with_spin_orbit_eV": 0.81, "dimensions_of_bonding": 3, "is_polar": false, "nearest_neighbours_Å": {"Mg–S": 2.64, "Pu–S": 2.65, "Na–S": 2.87}, "neighbours": {"Na1": "6 S (2 at 2.87 and 4 at 2.89 Å) [NaS₆ octahedron, angles 83 to 97°]", "Na2": "6 S (2 at 2.87 and 4 at 2.92 Å) [NaS₆ octahedron, angles 84 to 96°]", "Mg": "6 S (2 at 2.64 and 4 at 2.68 Å) [MgS₆ octahedron, angles 85 to 95°]", "Pu": "6 S (2 at 2.65 and 4 at 2.71 Å) [PuS₆ octahedron, angles 87 to 93°]", "S1": "1 Pu at 2.65 Å, 2 Mg at 2.68 Å and 3 Na (1 at 2.87 and 2 at 2.92 Å)", "S2": "1 Mg at 2.64 Å, 2 Pu at 2.71 Å and 3 Na (1 at 2.87 and 2 at 2.89 Å)"}, "shortest_distances_of_other_pairs_Å": {"Na–Na": 3.85, "Mg–Pu": 3.85, "Mg–Mg": 3.95, "Pu–Pu": 3.95, "Na–Mg": 3.96, "Na–Pu": 3.96}, "lowest_mixture_of_other_formulas": [{"formula": "Na2PuS3", "space_group": "C2/m", "share_of_atoms": 0.75, "formation_energy_eV_per_atom": -1.695, "structure_is_by_analogy": true}, {"formula": "MgS", "space_group": "Fm-3m", "share_of_atoms": 0.25, "formation_energy_eV_per_atom": -1.677, "structure_is_from": "the Materials Project"}], "energy_above_that_mixture_meV_per_atom": 20}, "structure": {"cell": {"a": 6.615, "b": 3.949, "c": 6.955, "beta": 108.64}, "sites": [["Na", "1a", 0, 0, 0], ["Na", "1e", 0.5, 0.5, 0], ["Mg", "1f", 0, 0.5, 0.5], ["Pu", "1g", 0.5, 0, 0.5], ["S", "2m", 0.238, 0, 0.7197], ["S", "2n", 0.255, 0.5, 0.2747]], "relaxed_in": "r²SCAN", "before_relaxation": {"source": "a calculated one from the Alexandria database", "space_group": "P2/m", "cell": {"a": 6.637, "b": 3.942, "c": 7.005, "beta": 108.75}, "sites": [["Na", "1a", 0, 0, 0], ["Na", "1e", 0.5, 0.5, 0], ["Mg", "1f", 0, 0.5, 0.5], ["Pu", "1g", 0.5, 0, 0.5], ["S", "2m", 0.237, 0, 0.7162], ["S", "2n", 0.2577, 0.5, 0.2761]]}}, "notes_on_the_results": {"notes": ["Through its 6 S, Na1 shares edges with 6 Na, 4 Mg and 2 Pu, and corners with 6 Pu. Through its 6 S, Na2 shares edges with 6 Na, 2 Mg and 4 Pu, and corners with 6 Mg. Through its 6 S, Mg shares edges with 6 Na, 2 Mg and 4 Pu, and corners with 6 Na. Through its 6 S, Pu shares edges with 6 Na, 4 Mg and 2 Pu, and corners with 6 Na.", "The formation energy is relative to bcc Na, hcp Mg, distorted δ-Pu (not its usual form, antiferromagnetic in r²SCAN, unlike the real metal) and orthorhombic S₈.", "Its gap is called direct or indirect in the zone of the magnetic cell, which is twice as large as the crystal's primitive cell and folds its bands. r²SCAN puts the filled 5f levels of plutonium too high and the empty ones too low, so the real gap may be much wider than r²SCAN's.", "A run with spin–orbit coupling can settle in several states, so it was started both afresh and from the saved density of a run without the coupling. The start from the density gives the values with the coupling, since it ended 30 meV per Pu atom below the fresh start, which had a gap of 0.89 eV. These starts can't rule out a still lower state. Each run that read the density was on the DFT code, and its time includes a repeat of the run that saved it."]}, "run_times": {"relaxation_and_ground_state": ["The learned potential PET-OMat, first guess at the structure, which DFT may not use (8 atoms): 8 s on 4 vCPUs (AMD EPYC).", "r²SCAN single point, 12 runs (spin-polarised): from 25 s (8 atoms, 54 k-points) to 61 s (16 atoms, 40 k-points, light settings) on 4 vCPUs (Intel Xeon), summing to 7.8 min.", "r²SCAN single point, 4 runs (spin-polarised): from 18 s (8 atoms, 240 k-points) to 31 s (16 atoms, 120 k-points) on 16 vCPUs (Intel Xeon), summing to 96 s.", "r²SCAN relaxation (8 atoms, 120 k-points, spin-polarised, 6 steps): 47 s on 16 vCPUs (Intel Xeon).", "r²SCAN single point with band energies, 3 runs (16 atoms, spin-polarised): from 16 s (48 k-points, bands at 11 k-points) to 51 s (120 k-points, bands at 15 k-points) on 16 vCPUs (Intel Xeon), summing to 1.9 min.", "r²SCAN+SOC single point with band energies, 3 runs (16 atoms, 48 k-points): from 2.3 min (bands at 11 k-points) to 13 min (with a search for the band edges over many further k-points) on 16 vCPUs (Intel Xeon), summing to 18 min.", "Together these used 6.6 vCPU-hours."]}}